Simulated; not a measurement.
{"formula": "SiP2O7", "space_group": "P6_3/m", "property": "thermal expansion", "method": {"name": "harmonic phonons by finite displacements in r²SCAN", "program": "Our DFT code for the forces and phonopy 4.13 for the interpolation, with our own scripts for the force constants and sums", "known_error": "In our tests of r²SCAN, 11 of 136 crystals with a measured structure had an imaginary mode, and in 7 crystals whose lowest mode was at 20i to 73i cm⁻¹, VASP's lay within 9 cm⁻¹ of it."}, "notes": ["The remaining notes are on the crystal's structure and ground state.", "A real form can lie above another if it is made at high pressure or temperature. DFT can also misrank two forms, as r²SCAN puts rutile above anatase, and hcp Co above bcc.", "The gap in r²SCAN is typically 20 to 30% too narrow, by our tests."], "caution": "Some of these results are doubtful; see the notes after them.", "values": {"mean_linear_expansion_at_300_K_1e-6_per_K": null}, "structure": {"cell": {"a": 4.718, "c": 12.032}, "sites": [["Si", "2b", 0, 0, 0], ["P", "4f", "1/3", "2/3", 0.12], ["O", "2c", "1/3", "2/3", 0.25], ["O", "12i", 0.0637, 0.3298, 0.086]], "relaxed_in": "r²SCAN", "starting_structure": "a measured one from the Crystallography Open Database"}, "ground_state": {"method": "r²SCAN", "program": "our DFT code", "energy_above_hull_meV_per_atom": 6, "magnetic_order": "none"}, "notes_on_the_results": {"notes": ["No expansion was calculated, since the quasi-harmonic approximation needs every phonon to be real.", "There are imaginary modes at 1 of the 8 wavevectors that were calculated. The lowest calculated mode is 36i cm⁻¹ at K. It has 83% of its kinetic energy on O and 11% on Si. O moves furthest. So the crystal would distort at 0 K, unless zero-point motion prevents it. Heat can make such a structure stable, which harmonic phonons can't show.", "The remaining notes are on the crystal's structure and ground state.", "The crystal's relaxation began in space group P6_3 with 20 atoms in the primitive cell, and ended within 0.03 Å of the higher symmetry of space group P6_3/m.", "The crystal lies 6 meV per atom above another structure of this formula, a measured one (COD 8103663) in space group P2_1/c."]}, "run_times": {"this_property": ["Our DFT code, r²SCAN single point (20 atoms, 72 k-points): 10 s on 4 vCPUs (AMD EPYC).", "Our DFT code, r²SCAN single point, 17 runs: from 8 s (20 atoms, 72 k-points) to 16 s (40 atoms, 36 k-points) on 16 vCPUs (AMD EPYC), summing to 3.2 min.", "Our DFT code, r²SCAN single point, 81 runs: from 11 s (40 atoms, 36 k-points) to 53 s (120 atoms, 12 k-points) on 16 vCPUs (AMD EPYC), summing to 36 min.", "Our DFT code, r²SCAN DFPT permittivity and Born charges with their ground state (20 atoms, 50 k-points, further k-points of its own for the field's response): 9 s on 16 vCPUs (AMD EPYC).", "phonopy, phonon spectrum and thermal properties from given force constants (20 atoms): 8 s on 4 vCPUs (AMD EPYC).", "phonopy, phonon density of states from given force constants (20 atoms): 4 s on 4 vCPUs (AMD EPYC).", "Together these used 11 vCPU-hours."]}}